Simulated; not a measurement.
{"material": "amorphous W₃₃Ti₁₆Te₅₁ oxide", "family": "optical oxide films and glasses", "design": {"base": "Te", "second": "Ti", "second_percent": 16, "third": "W", "third_percent": 33, "fourth": null, "fourth_percent": 0}, "nominal_atomic_percent": {"O": 69.97, "Te": 15.32, "Ti": 4.8, "W": 9.91}, "method": "One cell of this glass, which learned potentials quenched from the melt and DFT then relaxed. One cell's values scatter about the glass's. Springs kept the hot anions from pairing. So fast a quench leaves more disorder than a real glass has, and the composition may really crystallise or unmix. VASP then calculated the cells in r²SCAN+rVV10 at one k-point, without spin. A cell counts as relaxed if no force is over 0.15 eV/Å. A learned potential proposes how the ions follow a strain or a field, and directions in which it slides are pinned. That can leave one cell's modulus a fifth too high. The moduli are Voigt's averages, an upper bound. Neighbours are counted within 1.32 times the cation's usual distance to its three nearest anions, and their means are over the cations. The mean bond length averages each kind of bond's median. The formation energy is from the elements' crystals and molecules, whose runs had their own cutoff and k-meshes, with no correction. The electrons' responses are plain r²SCAN's. The spectrum is of independent electrons on a finer mesh, with the empty bands raised by HSE06's shift. Tauc's line is fitted where α is 30,000 to 200,000 per cm, and no gap is given where it ends well below the cells' lowest transitions. The index is at 633 nm, from ε∞ in a finite field, with that spectrum's dispersion.", "check_against_measurements": {"summary": "Against measurements on dense films and bulk glasses of oxides and oxynitrides, this method's mean error, and its root-mean-square error in a change, were: density 1% low and 5% (45 cases); Young's modulus 18% low and 21% (29 cases); index 1% high and 3% (34 cases); dielectric constant κ 3% low and 37% (76 cases); Tauc gap 13% low and 23% (31 cases, and 1 with no value). Over amorphous materials of all sorts, they were 1% high and 2% for 50 bond lengths, and 1% high and 13% for 53 coordination numbers. No formation energy or thermal conductivity was compared.", "properties": {"density": {"bar": "met", "least_change_taken_as_resolved": "12%"}, "Young's modulus": {"bar": "missed, with an error in a change of 21% (23% among films), against a bar of 11% and 64% for predicting no change", "least_change_taken_as_resolved": "26%"}, "refractive index": {"bar": "missed, with an error in a change of 4.1% among films, against a bar of 3.5% and 19% for predicting no change", "least_change_taken_as_resolved": "7%"}, "dielectric constant κ": {"bar": "missed, with an error in a change of 37% (45% among films), against a bar of 15% and 90% for predicting no change", "least_change_taken_as_resolved": "57%"}, "Tauc gap": {"bar": "missed, with an error in a change of 23%, against a bar of 9% and 39% for predicting no change", "least_change_taken_as_resolved": "26%"}, "mean bond length": {"bar": "missed, with an error in a change of 2.7% among films, against a bar of 2% and 22% for predicting no change", "least_change_taken_as_resolved": "4%"}, "mean coordination number": {"bar": "missed, with an error in a change of 13% (15% among films), against a bar of 10% and 69% for predicting no change", "least_change_taken_as_resolved": "17%"}}}, "atoms_in_the_cell": {"O": 70, "Te": 15, "Ti": 5, "W": 10}, "density_g_per_cm3": 5.792, "youngs_modulus_gpa": 51.62, "mean_coordination": 4.833, "mean_bond_length_angstrom": 1.924, "formation_energy_ev_per_atom": -1.883, "bulk_modulus_gpa": 39.439, "shear_modulus_gpa": 20.135, "failures": [], "structure_from_the_learned_potential": {"cubic_cell_side_angstrom": 11.387, "positions_angstrom": {"O": [[4.491, 5.186, 3.668], [2.573, 0.592, 5.452], [7.642, 10.131, 2.058], [9.901, 3.491, 3.467], [0.796, 9.787, 4.362], [8.874, 8.404, 7.726], [8.398, 0.721, 10.324], [6.266, 3.423, 1.691], [2.703, 11.179, 2.95], [5.082, 5.636, 9.234], [9.921, 2.86, 8.167], [0.688, 7.534, 2.093], [10.085, 7.321, 4.133], [8.195, 1.181, 3.217], [7.736, 2.973, 5.059], [0.963, 6.735, 8.261], [6.875, 9.813, 10.923], [10.935, 2.703, 5.601], [6.554, 0.229, 5.264], [1.312, 4.06, 10.013], [3.566, 2.814, 2.706], [9.308, 9.085, 10.342], [3.493, 1.058, 0.808], [5.378, 0.977, 2.778], [4.584, 10.899, 9.792], [6.028, 1.708, 9.18], [3.577, 4.308, 6.099], [4.83, 9.852, 1.902], [4.803, 8.307, 11.21], [1.753, 11.123, 9.861], [6.136, 4.06, 7.676], [7.05, 7.252, 9.476], [2.76, 8.757, 9.301], [6.128, 9.07, 4.243], [9.973, 6.543, 9.99], [10.351, 9.518, 2.561], [1.094, 4.321, 6.964], [9.626, 0.432, 1.238], [6.982, 7.498, 1.581], [8.607, 5.287, 8.149], [0.863, 0.116, 1.103], [10.39, 0.562, 3.938], [11.102, 1.677, 10.505], [0.68, 8.153, 10.849], [6.189, 1.041, 0.293], [3.428, 8.763, 3.991], [3.571, 7.007, 6.387], [9.637, 3.939, 10.585], [1.622, 9.101, 6.887], [1.127, 1.697, 3.47], [3.518, 3.303, 8.527], [0.16, 0.218, 6.279], [9.1, 1.176, 6.199], [8.733, 10.047, 4.529], [8.132, 5.189, 1.027], [5.144, 2.65, 4.882], [6.93, 4.077, 10.217], [6.544, 6.641, 6.82], [0.145, 5.459, 0.566], [1.348, 2.762, 0.951], [7.172, 10.345, 8.52], [0.99, 1.734, 8.098], [4.48, 3.139, 11.096], [3.998, 9.77, 6.285], [4.696, 1.031, 7.035], [2.819, 6.177, 10.748], [5.18, 5.697, 0.86], [10.128, 0.028, 8.539], [1.829, 4.129, 4.189], [1.325, 7.309, 4.803]], "Te": [[6.325, 1.898, 6.232], [3.198, 11.308, 7.103], [1.555, 1.779, 9.901], [10.282, 4.819, 9.028], [7.204, 9.77, 5.564], [4.395, 10.487, 3.641], [8.061, 3.434, 0.173], [0.268, 4.41, 5.202], [2.809, 4.894, 7.742], [0.856, 8.483, 8.774], [1.893, 4.68, 0.345], [3.201, 10.042, 10.714], [10.113, 0.002, 10.747], [6.592, 5.687, 2.111], [10.686, 7.191, 0.288]], "Ti": [[6.565, 0.132, 9.954], [4.547, 6.595, 10.775], [6.256, 9.088, 1.045], [0.872, 0.206, 4.628], [5.209, 3.308, 9.486]], "W": [[9.227, 2.152, 4.382], [2.714, 8.293, 5.646], [9.106, 10.864, 2.74], [8.011, 8.81, 9.159], [6.783, 5.671, 8.192], [1.905, 1.241, 1.889], [0.068, 8.212, 3.6], [5.117, 1.97, 1.353], [10.503, 1.316, 7.396], [3.765, 3.773, 4.284]]}}, "structure_relaxed_by_dft": {"cubic_cell_side_angstrom": 11.359, "positions_angstrom": {"O": [[4.533, 4.954, 3.55], [2.911, 1.979, 5.433], [7.574, 9.984, 2.048], [10.001, 3.372, 3.176], [0.746, 9.611, 4.46], [8.714, 8.225, 7.849], [8.403, 0.617, 10.129], [6.272, 3.391, 1.67], [2.602, 11.231, 3.284], [4.972, 5.452, 9.1], [9.832, 2.853, 7.978], [0.436, 7.042, 2.356], [9.915, 7.28, 4.486], [8.326, 1.058, 3.084], [7.973, 2.923, 4.956], [0.766, 6.704, 8.436], [6.748, 9.736, 10.938], [10.955, 2.823, 5.457], [6.88, 0.298, 5.187], [1.468, 4.011, 10.028], [3.637, 2.618, 2.758], [9.157, 9.028, 10.417], [3.595, 0.863, 0.93], [5.626, 0.931, 2.82], [4.531, 10.819, 9.778], [5.937, 1.629, 9.118], [3.738, 4.634, 6.04], [4.758, 9.768, 2.073], [4.723, 8.224, 11.271], [1.744, 11.115, 9.715], [6.206, 3.938, 7.573], [6.781, 7.121, 9.554], [2.616, 8.679, 9.345], [6.048, 9.12, 4.58], [9.791, 6.538, 10.072], [10.33, 9.267, 2.538], [1.16, 4.431, 6.835], [9.655, 0.101, 1.066], [6.829, 7.418, 1.673], [8.586, 5.341, 8.129], [1.013, 0.071, 1.13], [10.516, 0.367, 3.773], [11.069, 1.645, 10.505], [0.585, 8.107, 11.081], [6.231, 1.001, 0.262], [3.406, 8.748, 4.149], [3.371, 7.507, 6.681], [9.565, 3.887, 10.466], [1.194, 9.113, 7.062], [1.08, 1.768, 3.409], [3.541, 3.231, 8.31], [0.743, 0.557, 6.145], [9.413, 1.035, 5.968], [8.764, 9.915, 4.43], [8.058, 5.151, 0.979], [5.42, 2.77, 4.939], [6.86, 4.031, 10.151], [6.43, 6.557, 6.791], [0.132, 5.392, 0.337], [1.476, 2.743, 0.904], [7.033, 10.175, 8.52], [0.982, 2.027, 8.163], [4.411, 3.02, 11.047], [3.051, 10.474, 5.881], [4.963, 0.779, 6.76], [2.886, 6.146, 10.691], [5.188, 5.598, 0.786], [10.3, 0.065, 8.313], [1.934, 4.174, 4.102], [1.248, 7.235, 4.945]], "Te": [[6.516, 1.886, 6.239], [3.055, 0.797, 6.872], [1.542, 1.869, 9.965], [10.231, 4.959, 9.046], [7.369, 9.844, 5.654], [4.389, 10.37, 3.844], [8.025, 3.413, 0.117], [0.394, 4.518, 5.091], [2.884, 4.925, 7.684], [0.701, 8.474, 8.89], [1.946, 4.758, 0.363], [3.062, 10.051, 10.649], [10.099, 11.276, 10.497], [6.518, 5.56, 2.129], [10.575, 7.098, 0.437]], "Ti": [[6.429, 0.034, 9.916], [4.638, 6.545, 10.692], [6.095, 8.988, 1.1], [0.921, 0.135, 4.399], [5.147, 3.228, 9.47]], "W": [[9.397, 2.105, 4.218], [2.352, 8.526, 5.741], [9.07, 10.714, 2.632], [7.833, 8.673, 9.268], [6.718, 5.568, 8.144], [1.99, 1.273, 1.913], [11.238, 8.061, 3.714], [5.179, 1.863, 1.432], [10.655, 1.451, 7.263], [3.817, 3.6, 4.379]]}}, "run_times": ["melt and quench on the learned potential PET-MAD-S 1.6 (with VASP's single points, to correct its pressure), 6 runs (100 to 103 atoms): 8,023 to 23,661 s each on 4 vCPUs (AMD EPYC).", "r²SCAN+rVV10 relaxation in VASP, 6 runs (100 to 103 atoms): 760 to 3,988 s each on 16 vCPUs (AMD EPYC, Intel Xeon).", "r²SCAN response to a field in VASP, 4 runs (100 to 103 atoms): 1,231 to 2,581 s each on 16 vCPUs (AMD EPYC, Intel Xeon).", "r²SCAN+rVV10 force constants in VASP, 4 runs (100 to 103 atoms): 506 to 927 s each on 16 vCPUs (AMD EPYC).", "r²SCAN+rVV10 elastic constants in VASP, 6 runs (100 to 103 atoms): 793 to 1,285 s each on 16 vCPUs (AMD EPYC, Intel Xeon).", "HSE06 levels in VASP, 4 runs (100 to 103 atoms): 298 to 370 s each on 16 vCPUs (AMD EPYC, Intel Xeon).", "r²SCAN optical spectrum in VASP, 4 runs (100 to 103 atoms): 464 to 681 s each on 16 vCPUs (AMD EPYC, Intel Xeon)."]}